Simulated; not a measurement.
{"formula": "Ba2Mg3ZnSn4", "space_group": "P-4m2", "property": "Bader charges", "method": {"name": "r²SCAN, with Bader's analysis of the density", "program": "our DFT code", "known_error": "In our tests on over 100 crystals, our DFT code's and VASP's mean charges of an element differed by 0.01 e in the median, and by about 0.3 e at most, in perchlorates, where our DFT code's match a calculation with all the electrons."}, "notes": ["Sites are numbered by element in the order of the structure's list, and are given only where an element's atoms differ by 0.05 e or more.", "A Bader charge is not an oxidation state: in a salt it's usually smaller, and in an alloy it also counts how the atoms share the space.", "Our own script averages the atoms' charges, and gives any maximum of the density on a bond between two like atoms of a non-metal or metalloid to those atoms.", "Electrons between the atoms, as in an electride, count as an atom's unless the density has a maximum there.", "The values leave out spin–orbit coupling."], "values": {"mean_charges_e": {"Ba": 1.23, "Mg": 1.44, "Zn": -0.04, "Sn": -1.69}, "charges_of_unlike_sites_e": {"Mg1": 1.48, "Mg2": 1.42, "Sn1": -1.47, "Sn2": -1.46, "Sn3": -1.91}, "mean_basin_volumes_Å3": {"Ba": 29.7, "Mg": 8.2, "Zn": 21.6, "Sn": 44.4}}, "structure": {"cell": {"a": 4.859, "c": 11.996}, "sites": [["Ba", "2g", 0, 0.5, 0.2437], ["Mg", "1a", 0, 0, 0], ["Mg", "2g", 0, 0.5, 0.6365], ["Zn", "1b", 0.5, 0.5, 0], ["Sn", "1c", 0.5, 0.5, 0.5], ["Sn", "1d", 0, 0, 0.5], ["Sn", "2g", 0, 0.5, 0.871]], "relaxed_in": "r²SCAN", "starting_structure": "a calculated one from the Alexandria database"}, "ground_state": {"method": "r²SCAN", "program": "our DFT code", "energy_above_hull_meV_per_atom": 46, "magnetic_order": "none"}, "run_times": {"this_property": ["Our DFT code, r²SCAN single point with Bader charges (10 atoms, 294 k-points): 36 s on 4 vCPUs (AMD EPYC)."]}}